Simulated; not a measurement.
{"what": "The passage of one Sc atom through monolayer 1H-MoSe₂ with one Mo vacancy.", "series": ["Metals through monolayer 1H-MoSe₂ with one Mo vacancy (the metal changes)", "Sc through openings in monolayer 1H-MoSe₂ (the opening changes)", "Sc through sheets with one metal vacancy (the sheet changes)"], "method": "Plane-wave PAW DFT in our DFT code, with a smooth cutoff about 450 eV, Gaussian smearing of 0.01 eV, a dipole correction and a search for lower electronic states at each minimum and top. Structures, and every value that names no other method, are from r²SCAN+rVV10 on Γ alone, at its own lattice constant. The values of HSE06+rVV10, rev-vdW-DF2, RPBE are single points at those structures, and not their own minima or saddles. HSE06's rVV10 has our DFT code's own fitted damping. RPBE has no dispersion. Each value under energies includes the change that r²SCAN+rVV10 gave on a Γ-centred 3×3 k-mesh. The periodic cell is neutral, with one guest, and the sheet free-standing, with no substrate, metal film or field. Energies are static, with no zero-point or thermal terms, and with collinear spin and no spin–orbit coupling.", "search": "The learned potential PET-MAD-S 1.6 proposed the structures: it dropped the atom on up to ten spots of each face (or of one, where they're alike) and put it at 16 random places in the sheet, all within 2.5 Å of the defect's middle, and relaxed 2 ways through, of which 1 had its minima relaxed in DFT. The minima and tops given here were then relaxed in r²SCAN+rVV10, with every atom free and the cell fixed, the tops by a climbing elastic band. The atom was also dropped into the widest channel in r²SCAN+rVV10 itself. The path is the lowest over all those hops, which may be joined through copies by symmetry. Hops that looked far lower than the highest weren't climbed. No path was tried on which the atom stays behind in place of one of the sheet's, so a lower route may exist.", "lab_check": "The barriers are unchecked, as we found no measured one for a metal's passage through a known opening. Against related measurements, mostly on supported sheets or bulk crystals, r²SCAN+rVV10 missed two of our marks. Taking a top under the free atom's energy plus 0.3 eV as passable, it gave 4 of 5 reported outcomes (3 of them inferred with DFT's help), but not the only one that was blocked, Au at bilayer silica. For K on graphene it gave a binding 46% (0.46 eV) stronger, and a height just over 7% lower, than those on graphite, against marks of 25% and 7%. It met our marks on 6 bond lengths in graphene's holes (1.2% off on average; 4 are EXAFS fits of N-doped carbon powders) and on adatoms' sites and magnetism (5 of 6 right, but not Co's site).", "known_errors": "The search can miss a lower path or minimum. A second one, with other random starts and twice the effort, moved 5 of 58 random cases' barriers by over 0.1 eV: one down by 0.4 eV (53%), and four up by 8 to 14%. Another learned potential led DFT to a barrier over 0.1 eV lower in 2 of 27 (by 4 to 5%), and to such a deeper minimum in 1 of 28 (by 7% of its binding). Cells about twice as large moved 10 barriers by 0.05 eV on average (1.5% of their mean, but 45% of the smallest), and their binding energies by up to 7%, though the cases that depend most on the k-mesh weren't among them. In 4 cases VASP, on the same structures, differed by up to 0.02 eV in the barrier (at most 8%) and up to 0.13 eV in the binding energy (29% of that one).", "definitions": "A minimum counts if the guest has pulled none of the sheet's atoms from its place and lies within 3.3 Å of the defect's axis, or else only where no other was found. A landing is the lowest such one that an atom dropped from that side relaxed into, which can lie within the sheet, or at which the proposed paths stopped at over 2.2 Å from the middle on that side, if the way from there has the same top. A barrier is the path's top over that landing, so it leaves out the energy to get away again afterwards. The binding energy is the free atom's and the empty sheet's, less that of the deepest minimum that counts, which needn't lie on the path. A height is over the sheet's middle plane, as that lies about the atom. The solid metal is hcp Sc.", "empty_sheet": {"cell": "Mo26Se54", "unstrained_lattice_constant_A": 3.304, "faces_are_alike": true, "widest_straight_channel_radius_to_the_nuclei_A": 1.9, "cell_moment_muB": {"r²SCAN+rVV10": 4.0, "HSE06+rVV10": 4.0, "rev-vdW-DF2": 4.0, "RPBE": 4.0}, "highest_filled_and_lowest_empty_level_from_the_upper_vacuum_eV": {"r²SCAN+rVV10": [-5.33, -4.96], "HSE06+rVV10": [-5.62, -4.79]}, "about": "This is the lowest form that was found from starts near the plain cut. One whose atoms have hopped to other sites could be lower.", "largest_move_as_the_opening_relaxed_A": 0.11}, "free_atom_moment_muB": {"r²SCAN+rVV10": 1.0, "HSE06+rVV10": 1.0, "rev-vdW-DF2": 1.0, "RPBE": 1.0}, "outcome": "From above the atom relaxes as far as it does from below, so no barrier was found on the way in. What holds it back is the depth of its minimum. In r²SCAN+rVV10 the opening holds the atom 8.5 eV more tightly than the perfect sheet does, so getting away costs more than passing.", "energies": {"barrier_from_above_eV": {"r²SCAN+rVV10": 0.0}, "binding_energy_eV": {"r²SCAN+rVV10": 10.52, "HSE06+rVV10": 10.74, "rev-vdW-DF2": 9.92, "RPBE": 9.17}, "deepest_minimum_over_the_solid_metal_eV": {"r²SCAN+rVV10": -6.32}, "deepest_minimum_over_an_adatom_on_the_perfect_sheet_eV": {"r²SCAN+rVV10": -8.52, "HSE06+rVV10": -9.13, "rev-vdW-DF2": -8.03, "RPBE": -7.87}}, "agreement": {"binding_energy": "The 4 functionals span 1.57 eV (15% of r²SCAN+rVV10's value), and agree on the sign."}, "landing_from_above": {"height_A": 0.0, "nearest_neighbours_A": {"Se": [2.63, 2.63, 2.63, 2.63, 2.63, 2.63], "Mo": [3.4, 3.4, 3.4, 3.4, 3.4, 3.4]}, "guest_hirshfeld_moment_muB": 0.21, "guest_bader_charge_e": 1.64, "largest_move_of_a_sheet_atom_A": 0.23, "cell_moment_muB": {"r²SCAN+rVV10": 3.0, "HSE06+rVV10": 3.0, "rev-vdW-DF2": 3.0, "RPBE": 3.0}, "highest_filled_and_lowest_empty_level_from_the_upper_vacuum_eV": {"r²SCAN+rVV10": [-5.56, -5.08], "HSE06+rVV10": [-5.81, -4.91]}}, "structures": {"about": "Cartesian positions in Å, from r²SCAN+rVV10, of the guest and of 24 of the sheet's atoms about its way.", "cell": [[14.866, 8.583, 0.0], [-14.866, 8.583, 0.0], [0.0, 0.0, 17.0]], "empty": ["Mo 3.31 0.01 0.00", "Se 4.94 -0.96 1.66", "Se 4.94 -0.96 -1.66", "Se -3.25 1.88 1.64", "Se -3.25 1.88 -1.64", "Se 1.57 -0.91 1.59", "Se 1.57 -0.91 -1.59", "Mo -1.61 2.92 0.00", "Se 0.03 1.91 1.59", "Se 0.03 1.91 -1.59", "Se -1.64 4.80 1.67", "Mo 1.69 2.92 0.00", "Se 3.31 1.91 1.66", "Se 3.31 1.91 -1.66", "Mo -1.68 -2.93 0.00", "Se 0.00 -3.82 1.66", "Se 0.00 -3.82 -1.66", "Mo 1.65 -2.88 0.00", "Se 3.30 -3.80 1.66", "Se 3.30 -3.80 -1.66", "Se -4.98 -0.98 1.67", "Mo -3.33 -0.07 0.00", "Se -1.64 -0.98 1.59", "Se -1.64 -0.98 -1.59"], "landing_from_above": ["Sc 0.00 0.00 0.00", "Mo 3.40 -0.04 0.00", "Se 5.01 -0.98 1.67", "Se 5.01 -0.98 -1.67", "Se -3.29 1.90 1.64", "Se -3.29 1.90 -1.64", "Se 1.76 -1.01 1.68", "Se 1.76 -1.01 -1.68", "Mo -1.66 2.97 0.00", "Se 0.00 2.03 1.68", "Se 0.00 2.03 -1.68", "Se -1.66 4.83 1.67", "Mo 1.66 2.97 0.00", "Se 3.29 1.90 1.64", "Se 3.29 1.90 -1.64", "Mo -1.74 -2.92 0.00", "Se 0.00 -3.80 1.64", "Se 0.00 -3.80 -1.64", "Mo 1.74 -2.92 0.00", "Se 3.35 -3.85 1.67", "Se 3.35 -3.85 -1.67", "Se -5.01 -0.98 1.67", "Mo -3.40 -0.04 0.00", "Se -1.76 -1.01 1.68", "Se -1.76 -1.01 -1.68"]}, "run_times": ["relaxation with r²SCAN+rVV10 in our DFT code (3 atoms): 7 s on 8 vCPUs (AMD EPYC).", "starting structures, relaxed by the learned potential PET-MAD-S 1.6 (80 atoms): 45 s on 4 vCPUs (AMD EPYC).", "r²SCAN+rVV10 relaxations in our DFT code, with searches for lower electronic states, 25 runs (80 to 81 atoms): 198 to 1,656 s each on 16 vCPUs (AMD EPYC, Intel Xeon).", "a search for resting places and paths, by the learned potential PET-MAD-S 1.6 (81 atoms): 298 s on 8 vCPUs (AMD EPYC).", "single points in our DFT code, with searches for lower electronic states, by r²SCAN+rVV10, rev-vdW-DF2, RPBE, 3 runs (1 to 81 atoms): 42 to 3,415 s each on 16 vCPUs (AMD EPYC, Intel Xeon).", "HSE06+rVV10 single point in our DFT code, started from r²SCAN+rVV10's, with searches for lower electronic states (81 atoms): 65 s on one H100.", "HSE06+rVV10 single point in our DFT code, started from r²SCAN+rVV10's, with searches for lower electronic states, 2 runs (1 to 80 atoms): 17 to 81 s each on one H200.", "r²SCAN+rVV10 relaxation of the solid metal in our DFT code (2 atoms): 19 s on 8 vCPUs (AMD EPYC)."]}